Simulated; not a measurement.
{"formula": "Ce4Mn4O11", "space_group": "Pm", "property": "refractive index and optical absorption", "method": {"name": "r²SCAN+U by independent particles, moved to HSE06's gap, without excitons, local fields, phonons or spin–orbit coupling", "program": "dft", "known_error": "We have no test on magnets, and in our tests on 54 other crystals with direct gaps over 1.2 eV, it missed the refractive index measured below the gap by 3% on average."}, "notes": ["Spin–orbit coupling, which is left out, splits a partly filled f shell, and may change the gap and this spectrum markedly.", "HSE06 can hold up moments and open a false gap in a compound that is really a metal, as many with one d electron or a mixed valence are.", "The onsets share the error of HSE06's gap. In our tests on 44 magnetic insulators of 3d metals, HSE06 missed the measured gap, mostly an edge of absorption, by 0.7 eV on average, and was usually too wide.", "Coordinates of k are in the reciprocal axes of the conventional cell.", "The remaining notes are on the crystal's structure and ground state.", "In our tests on oxides, the gap in r²SCAN with a U missed measured ones by 0.5 eV on average, and was about as often too wide as too narrow.", "r²SCAN+U can choose the wrong magnetic order, or give one to a crystal that really has none."], "caution": "Some of these results are doubtful; see the notes after them.", "values": {"refractive_index_at_long_wavelengths": 2.34, "electronic_permittivity": 5.49, "refractive_index_at_589_nm": 2.68, "refractive_index_at_589_nm_by_polarisation": {"at 3° from b": 2.28, "at 44° from a": 2.81, "at 44° from c": 2.9}, "birefringence_at_long_wavelengths": 0.309, "birefringence_at_589_nm": 0.622, "abbe_number": null, "onset_of_direct_absorption_at_1_per_μm_eV": 2.11, "onset_above_band_gap_eV": 0.28, "onset_of_direct_absorption_at_10_per_μm_eV": 2.61, "direct_absorption_at_589_nm_per_μm": 0.93, "efficiency_of_an_ideal_solar_cell_0.5_μm_thick_by_direct_absorption_percent": 19.1}, "structure": {"cell": {"a": 5.525, "b": 7.918, "c": 5.708, "beta": 90.32}, "sites": [["Ce", "1a", 0, 0, 0], ["Ce", "1a", 0.4735, 0, 0.5038], ["Ce", "1b", 0.4936, 0.5, 0.5893], ["Ce", "1b", 0.9559, 0.5, 0.1062], ["Mn", "2c", 0.484, 0.2421, 0.045], ["Mn", "2c", 0.9804, 0.2513, 0.5481], ["O", "1a", 0.5912, 0, 0.0883], ["O", "1a", 0.8834, 0, 0.5807], ["O", "1b", 0.0795, 0.5, 0.5175], ["O", "2c", 0.1965, 0.2095, 0.2346], ["O", "2c", 0.2902, 0.2075, 0.7657], ["O", "2c", 0.6691, 0.3136, 0.3201], ["O", "2c", 0.7497, 0.313, 0.851]], "relaxed_in": "r²SCAN+U (U = 1 eV on Ce and 1.7 eV on Mn)", "starting_structure": "a calculated one from the Open Quantum Materials Database"}, "ground_state": {"method": "r²SCAN+U", "program": "dft", "energy_above_hull_meV_per_atom": 93, "magnetic_order": "ferrimagnetic", "kind_of_order_is_decided_in_this_method": false}, "notes_on_the_results": {"notes": ["Every transition is moved up by 1.50 eV, which makes the least direct gap 1.85 eV, as in HSE06. That is also its band gap, to within 0.02 eV.", "The transition across r²SCAN+U's least direct gap, at the zone-boundary point k = (0, 0.5, 0.5), is forbidden or nearly so: its Kane energy 2|p|²/m is under 0.01 eV. The first transition at that point whose mean Kane energy is 1 eV or more lies 0.68 eV higher.", "Some polarisation reaches 1 per μm at 2.02 eV, and at 2.17 eV all of them do, a spread of 0.15 eV. The first polarisation lies at 48° from c and the last at 10° from b, 76° apart.", "Up to 9 eV, the mean ε₂, smoothed by 0.1 eV, has peaks of 6.8 at 3.0 eV and 1.9 at 4.6 eV.", "Light of 589 nm lies above the direct gap, so the index there is the real part of a complex one, which we haven't tested and which can change fast with the wavelength. The mean index rises by 0.4429 from 656 to 486 nm, for an Abbe number of 3.8, which doesn't count, since the crystal absorbs at or near those wavelengths.", "Sunlight (AM1.5G) offers 18.8 mA/cm² above the band gap of 1.83 eV, of which a film 500 nm thick on a mirror, with no reflection at its front, absorbs 13.6. With only the radiative loss of a perfect absorber with that gap, a film's efficiency would be 19.1%. That is as uncertain as the absorption near the edge.", "The shift exceeds the gap that it corrects, so the strength of the absorption near the edge is uncertain. Where that absorption is strong, the index is uncertain too, even at long wavelengths. In a magnet one shift for all transitions is crude, and those within an ion's own shell, which colour many such crystals, are missing. Its magnetic order, with its orbitals, has less symmetry than the given structure, and so adds to any difference between polarisations. Domains, or warmth, would average that part out. r²SCAN+U misplaces the f levels of Ce, so the transitions from or to them are unreliable.", "The remaining notes are on the crystal's structure and ground state.", "One compound that might be among its lowest competing phases, Ce₁₆O₂₇ (from the Materials Project, space group P1, with 86 atoms in its primitive cell), went uncalculated, so the energy above the hull may be too low.", "The magnetic order is undecided, since the lowest states are too close to rank with confidence.", "An order of the f orbitals shifts atoms by up to 0.02 Å, which is averaged out in the structure that is given."]}, "run_times": {"this_property": ["HSE06 single point with band energies, with its SCF unconverged, 2 runs (19 atoms, 36 k-points, bands at 7 k-points, spin-polarised): 1.7 to 2.1 min each on 16 vCPUs (AMD EPYC).", "PBEsol+U single point, 2 runs (19 atoms, 12 k-points, spin-polarised): 39 s to 5.4 min each on 4 vCPUs (Intel Xeon 6975P-C).", "PBEsol+U search for the lowest filling of the orbitals (19 atoms, 12 k-points, spin-polarised, light settings): 23 min on 4 vCPUs (AMD EPYC 7R43).", "HSE06 single point with band energies (19 atoms, 36 k-points, bands at 7 k-points, spin-polarised): 89 min on 16 vCPUs (Intel Xeon).", "r²SCAN+U single point with independent-particle optics, 2 runs (19 atoms, 150 k-points, spin-polarised): 7.2 min (1 k-point for the optics, 91 empty bands) and 61 min (123 empty bands, k·p interpolation between the k-points) on 16 vCPUs (Intel Xeon).", "Together these used 45 vCPU-hours."]}}